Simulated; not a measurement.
{"formula": "NaLiMn2Br6", "space_group": "R3", "property": "relaxed structure and formation energy", "method": {"name": "r²SCAN+U+rVV10 (U = 1.7 eV on Mn)", "program": "dft", "known_error": "On oxides and halides with a U in our tests, it missed measured formation enthalpies by 0.03 eV per atom and volumes by 2% on average. Its competing phases and elements may have used any of our builds. Put on one zero, their energies agreed within 0.13 meV per atom in nine of ten, but about one magnetic run in fifty ended in another state."}, "notes": ["A learned potential took the relaxation's first steps, and DFT finished it. No distortion of lower symmetry was looked for, except any that an order of spins or orbitals brings, so the crystal may be unstable against one.", "The hull is built from a list of measured and predicted phases of these elements, in the same method. Most of those were relaxed by a learned potential and then loosely by DFT, which in a few left the potential's cell as it was.", "The energies of the metals with a U, and of O₂, F₂ and Cl₂, each have a shift that is fitted to measured formation enthalpies.", "A label such as Mn1 counts that element's sites, in the structure's order.", "The formation energy is relative to bcc Na, bcc Li, Mn's fitted energy and solid Br₂.", "Our list of phases has no other structure of this formula, so none was compared.", "In our tests on five chlorides and bromides, the gap in r²SCAN with a U was up to 1.5 eV too narrow.", "r²SCAN+U+rVV10 can choose the wrong magnetic order, or give one to a crystal that really has none."], "structure": {"cell": {"a": 6.87, "c": 18.649}, "sites": [["Na", "3a", 0, 0, 0], ["Li", "3a", 0, 0, 0.4942], ["Mn", "3a", 0, 0, 0.3034], ["Mn", "3a", 0, 0, 0.8075], ["Br", "9b", 0.0067, 0.3508, 0.5621], ["Br", "9b", 0.0137, 0.6384, 0.0654]], "relaxed_in": "r²SCAN+U+rVV10 (U = 1.7 eV on Mn)", "before_relaxation": {"source": "a calculated one from the Alexandria database", "space_group": "R3", "cell": {"a": 6.98, "c": 18.757}, "sites": [["Na", "3a", 0, 0, 0], ["Li", "3a", 0, 0, 0.4894], ["Mn", "3a", 0, 0, 0.2976], ["Mn", "3a", 0, 0, 0.8028], ["Br", "9b", 0.0058, 0.3578, 0.5578], ["Br", "9b", 0.0133, 0.6285, 0.0613]]}}, "values": {"formation_energy_eV_per_atom": -1.424, "energy_above_hull_meV_per_atom": 39, "band_gap_eV": 4.06, "gap_is_direct": false, "least_direct_gap_eV": 4.15, "density_g_per_cm3": 4.05, "volume_Å3_per_atom": 25.41, "magnetic_order": "ferrimagnetic", "kind_of_order_is_decided_in_this_method": true, "net_moment_μB_per_formula_unit": 0.0, "dimensions_of_bonding": 3, "is_polar": true, "nearest_neighbours_Å": {"Mn–Br": 2.66, "Li–Br": 2.7, "Na–Br": 2.81}, "neighbours": {"Na": "6 Br (3 at 2.81 and 3 at 2.95 Å) [NaBr₆ octahedron, angles 81 to 103°]", "Li": "6 Br (3 at 2.70 and 3 at 2.76 Å) [LiBr₆ octahedron, angles 83 to 100°]", "Mn1": "6 Br (3 at 2.67 and 3 at 2.75 Å) [MnBr₆ octahedron, angles 83 to 95°]", "Mn2": "6 Br (3 at 2.66 and 3 at 2.75 Å) [MnBr₆ octahedron, angles 86 to 95°]", "Br1": "2 Mn at 2.67 and 2.75 Å, 1 Li at 2.70 Å and 1 Na at 2.95 Å", "Br2": "2 Mn at 2.66 and 2.75 Å, 1 Li at 2.76 Å and 1 Na at 2.81 Å"}, "shortest_distances_of_other_pairs_Å": {"Li–Mn": 3.56, "Na–Mn": 3.59}, "lowest_mixture_of_other_formulas": [{"formula": "MnBr2", "space_group": "P-3m1", "share_of_atoms": 0.45, "formation_energy_eV_per_atom": -1.259, "structure_is_from": "the Materials Project"}, {"formula": "Li2MnBr4", "space_group": "Cmmm", "share_of_atoms": 0.35, "formation_energy_eV_per_atom": -1.532, "structure_is_from": "the Materials Project"}, {"formula": "NaBr", "space_group": "Fm-3m", "share_of_atoms": 0.2, "formation_energy_eV_per_atom": -1.8, "structure_is_from": "the Materials Project"}], "energy_above_that_mixture_meV_per_atom": 39}, "notes_on_the_results": {"notes": ["Through its 6 Br, Na shares a face with 1 Mn, edges with 3 Mn, and corners with 6 Li and 3 Mn. Through its 6 Br, Li shares a face with 1 Mn, edges with 3 Mn, and corners with 6 Na and 3 Mn. Through its 6 Br, Mn1 shares a face with 1 Li, edges with 3 Na, and corners with 3 Li and 6 Mn (Mn–Br–Mn 134 to 140°). Through its 6 Br, Mn2 shares a face with 1 Na, edges with 3 Li, and corners with 3 Na and 6 Mn (Mn–Br–Mn 134 to 140°).", "Its opposed Mn moments are equal, as in an antiferromagnet, and it counts as ferrimagnetic only because no symmetry relates their sites.", "Occupations of the d shells' natural orbitals, out of 1 for each spin, with U = 1.7 eV on Mn: Mn1, majority 1.00 × 5 and minority 0.10 × 2, 0.03, 0.02 × 2; Mn2, majority 1.00 × 3, 0.99 × 2 and minority 0.10 × 2, 0.02 × 3.", "The band gap is indirect, from a point near k = (0.18, 0.19, 0.17) to the zone-boundary point k = (0, 0.5, 1). Both edges of the gap belong to the spin of the negative moments. The least direct gap within one spin lies at the zone-boundary point k = (0, 0.5, 1). Here k is in the reciprocal axes of the conventional cell."]}, "run_times": {"relaxation_and_ground_state": ["The learned potential PET-OMat, first guess at the structure, which DFT may not use (10 atoms): 11 s on 4 vCPUs (AMD EPYC).", "r²SCAN+U+rVV10 single point, 6 runs (spin-polarised): from 8 s (10 atoms, 3×3×3 k-mesh, light settings) to 16 s (20 atoms, 16 k-points, light settings) on 4 vCPUs (Intel Xeon), summing to 68 s.", "r²SCAN+U+rVV10 single point, 6 runs (spin-polarised): from 10 s (20 atoms, 16 k-points, light settings) to 14 s (10 atoms, 196 k-points) on 16 vCPUs (Intel Xeon), summing to 71 s.", "r²SCAN+U+rVV10 relaxation (10 atoms, 50 k-points, spin-polarised, 5 steps): 11 s on 16 vCPUs (Intel Xeon).", "r²SCAN+U+rVV10 single point with band energies, 3 runs (10 atoms, 196 k-points, spin-polarised): from 12 s (bands at 15 k-points) to 17 s (bands at 43 k-points) on 16 vCPUs (Intel Xeon), summing to 44 s.", "Together these used 39 vCPU-minutes."]}}